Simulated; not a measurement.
{"formula": "Cu3Ag", "space_group": "C2/m", "property": "Bader charges", "method": {"name": "r²SCAN, with Bader's analysis of the density", "program": "our DFT code", "known_error": "In our tests on over 100 crystals, our DFT code's and VASP's mean charges of an element differed by 0.01 e in the median, and by about 0.3 e at most, in perchlorates, where our DFT code's match a calculation with all the electrons."}, "notes": ["Sites are numbered by element in the order of the structure's list, and are given only where an element's atoms differ by 0.05 e or more.", "A Bader charge is not an oxidation state: in a salt it's usually smaller, and in an alloy it also counts how the atoms share the space.", "Our own script averages the atoms' charges, and gives any maximum of the density on a bond between two like atoms of a non-metal or metalloid to those atoms.", "Electrons between the atoms, as in an electride, count as an atom's unless the density has a maximum there."], "caution": "The crystal's structure or ground state is in some doubt; see the notes after the results.", "values": {"mean_charges_e": {"Cu": 0.05, "Ag": -0.14}, "charges_of_unlike_sites_e": {"Cu1": 0.1, "Cu2": 0.03, "Cu3": 0.03, "Cu4": 0.05}, "mean_basin_volumes_Å3": {"Cu": 12.0, "Ag": 15.7}}, "structure": {"cell": {"a": 8.293, "b": 3.735, "c": 7.467, "beta": 116.4}, "sites": [["Cu", "2a", 0, 0, 0], ["Cu", "2c", 0, 0, 0.5], ["Cu", "4i", 0.2457, 0, 0.3848], ["Cu", "4i", 0.4964, 0, 0.7309], ["Ag", "4i", 0.2534, 0, 0.8661]], "relaxed_in": "r²SCAN", "starting_structure": "a calculated one from the Open Quantum Materials Database"}, "ground_state": {"method": "r²SCAN", "program": "our DFT code", "energy_above_hull_meV_per_atom": 92, "magnetic_order": "none"}, "notes_on_the_results": {"notes": ["The remaining notes are on the crystal's structure and ground state.", "Another structure of this formula, one from OQMD in space group P4/nmm, lies 34 meV per atom below the crystal."]}, "run_times": {"this_property": ["Our DFT code, r²SCAN single point with Bader charges (8 atoms, 882 k-points): 19 s on 16 vCPUs (AMD EPYC)."]}}